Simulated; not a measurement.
{"formula": "La3YO6", "space_group": "Ia-3", "property": "point defect", "of": {"defect": "interstitial La"}, "method": {"name": "r²SCAN supercell at one k-point, searched from several starting structures in PBEsol, corrected for its size, and set against HSE06's band edges", "program": "VASP 6.6.1, with our DFT code for the band edges and the permittivity, and pydefect 0.10.1 for the correction"}, "notes": ["The remaining notes are on the crystal's structure and ground state.", "The gap in r²SCAN is typically 20 to 30% too narrow, by our tests."], "caution": "Some of these results are doubtful; see the notes after them.", "structure": {"cell": {"a": 11.192}, "sites": [["La", "24d", 0.2815, 0, 0.25], ["Y", "8a", 0, 0, 0], ["O", "48e", 0.0954, 0.1343, 0.6266]], "relaxed_in": "r²SCAN", "starting_structure": "an ordered model of a disordered alloy, made by putting other elements into a structure from the Materials Project or the Crystallography Open Database and relaxing it with the learned potential PET-OMat"}, "values": {"host_band_gap_eV": 4.52, "stable_charges": [3, 2], "further_charges_may_be_stable": true, "transition_levels": [{"charges": "+3/+2", "above_valence_band_eV": null, "below_conduction_band_eV": null}], "formation_energy_with_fermi_level_at_valence_band_top_eV": {"+3": -7.7, "+2": null}, "formation_energy_with_fermi_level_in_mid_gap_eV": -0.92, "growth_for_these_energies": {"favours_the_defect": "most", "chemical_potentials_from_elements_at_0_K_eV": {"La": 0.0}, "in_equilibrium_with": ["the phases into which the crystal would decompose, in its place", "elemental La"]}, "opposite_growth": {"chemical_potentials_from_elements_at_0_K_eV": {"La": -7.56}, "in_equilibrium_with": ["the phases into which the crystal would decompose, in its place", "O₂ gas at 1000 K and 1 bar", "solid La₂O₃ from the Materials Project"], "adds_to_formation_energy_eV": 7.56}, "unpaired_electrons": {"+3": 0, "+2": 1}}, "ground_state": {"method": "r²SCAN", "program": "our DFT code", "energy_above_hull_meV_per_atom": 23, "magnetic_order": "none"}, "notes_on_the_results": {"notes": ["Charges from +3 to −1 were calculated, in a supercell of 80 atoms whose images lie 11.2 Å apart. There, at one mean-value k-point, away from Γ, VASP relaxed 24 defect structures with PBEsol, and then, with r²SCAN, the best at each charge that the defect held. A relaxation stops, often at its first step in the second functional, once it is predicted to gain under 4 meV more in the first or 8 meV in the second, and that gain is counted. One that runs out of steps may have up to 50 meV left. The size correction (after Kumagai and Oba) uses a static permittivity of 16.4.", "Aligned by the mean electrostatic potential, HSE06's valence-band top lies 0.69 eV below r²SCAN's, and its conduction-band bottom 0.33 eV above r²SCAN's, whose gap is 3.50 eV with the supercell's settings. Unless it is said below, a deep level stays put while those edges move, so its depth changes by that edge's shift.", "With r²SCAN, VASP also ran the states that are stable or nearly so in a larger supercell, of 160 atoms whose images lie 15.8 Å apart, but not every run there finished and came to rest. So they all keep the first cell's energies.", "The charges' crossing (+3/0) lies 3.73 eV above the valence-band top.", "At a charge of +3, it has 6 O at 2.33 to 2.55 Å. At a charge of 0, with three unpaired electrons, it has 6 O at 2.28 to 2.61 Å. At a charge of +2 the defect has the localised electron. 49% of its orbital is on one Y, with 31% in all on four La nearby. The Y's 6 bonds to O, of 2.19 to 2.50 Å, lengthen by between 0.01 and 0.21 Å. The Y moves 0.20 Å relative to those neighbours.", "These energies put the crystal 23 meV per atom above its competing phases of other formulas, which is within the functional's error, so it is taken as level with them, which narrows the chemical potentials' range or fixes them.", "The following capture's numbers are only for information, and aren't settled, since the energy of one of its two charges isn't. At a charge of +2 the defect can capture a hole from the valence-band top, which frees 3.23 eV. The atoms then move, by 3.4 amu^½ Å in mass-weighted distance, and give 0.86 eV to phonons, so the emission peaks at 2.37 eV. Of that relaxation, 0.26 eV is the correction for the cell's size, mostly for the ions' polarisation beyond it. The motion and its forces are only those within the cell. By the forces that set off that motion, the phonons' mean energy is 46 meV, and so the Huang–Rhys factor is 19. That makes the band 0.47 eV wide at half its height in the cold, and 0.56 eV at 300 K. The two states' parabolas cross 1.6 eV up, which is the classical barrier to capture without light. Any error in HSE06's gap passes into these energies.", "Where La has a partly filled d or f shell, its levels are less sure, since r²SCAN misplaces such a shell. Much of the conduction-band bottom lies on La, whose 4f levels r²SCAN misplaces, so the defect's levels are less sure than usual.", "At a charge of +2 the electron is loosely trapped. In our tests such ones came out up to 1.1 eV deeper than in HSE06, so that charge's energy and levels aren't settled. Whether a charge more negative than +2 is stable isn't known, since that turns on an energy that this method can't give.", "These numbers aren't settled, and are only for information. With the Fermi level at the valence-band top, the formation energy came out at −4.47 eV at a charge of +2, −0.40 eV at +1, 3.49 eV at 0 and 9.14 eV at −1. A localised carrier's energy is from an orbital of the distorted cell without it, and moves with its band edge from r²SCAN to HSE06. Counted from the valence-band top, the runs put the level (+3/+2) at 3.23 eV and the level (+2/0) at 3.98 eV.", "O₂ is taken as no richer than at 1000 K and 1 bar, and all else is at 0 K. With the Fermi level less than 2.57 eV above the valence-band top its energy is below zero, so it would form until it had pushed the Fermi level back.", "The size correction reaches 1.7 eV, so the energy at a charge of +3 is less sure. Each charge's spin was chosen at a k-point that splits degenerate levels, and in PBEsol unless another came close there, so a higher one may be the true one. Only its likeliest places were calculated, so a lower one may have been missed. Only the nearest neighbours are listed, so longer bonds may be left out. HSE06 often makes so wide a gap too narrow, by a few tenths of an eV or, in the widest, by over 2 eV, so levels may lie further from one edge or both than is given, and one just inside the true gap may be missed. The edges' error also passes into the formation energies of charged states, and of those with a shallow or localised carrier.", "The remaining notes are on the crystal's structure and ground state.", "Another structure of this formula, one built by analogy in space group R-3, lies 20 meV per atom below the crystal."], "on_the_method": {"known_error": "This sort of defect wasn't checked systematically, but donors' levels deeper than 0.1 eV were 0.4 eV from measured ones on average, and anion vacancies' 0.6 eV; formation energies were 0.5 eV off for Schottky and Frenkel pairs, nearly all in halides, and a like calculation of neutral oxygen vacancies was 0.8 eV off."}}, "run_times": {"this_property": ["Our DFT code, r²SCAN single point (40 atoms, 3×3×3 k-mesh): 16 s on 4 vCPUs (AMD EPYC).", "Our DFT code, HSE06 single point with band energies (40 atoms, 2×2×2 k-mesh, bands at 1 k-point): 2.9 min on 16 vCPUs (AMD EPYC).", "Our DFT code, r²SCAN single point with band energies (40 atoms, 3×3×3 k-mesh, bands at 4 k-points): 8 s on 16 vCPUs (AMD EPYC).", "Our DFT code, r²SCAN DFPT Γ-point phonons, permittivity and Born charges with their ground state (40 atoms, 3×3×3 k-mesh, further k-points of its own for the field's response): 2.1 min on 16 vCPUs (AMD EPYC).", "pydefect, finite-size charge corrections, 33 runs: 2 to 6 s each on 4 vCPUs (AMD EPYC), summing to 1.8 min.", "Its runs, timed or not, include those on the perfect crystal, and any on an element, but not those behind its hull of competing phases."]}}